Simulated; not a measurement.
{"material": "Im-3m Mo(111) on Pnma GeSe(100)", "family": "metals on semiconductors and insulators", "design": {"substrate": "GeSe", "film": "Mo", "fit": 1}, "method": "One abrupt interface between two stoichiometric slabs in vacuum, at 0 K, with the film strained to the substrate. Indices are on the axes of each space group's standard setting. Each crystal was relaxed beforehand in r²SCAN+rVV10 in VASP. The learned potential PET-MAD ranked its faces and endings, and with D3 chose the arrangement, and but for magnetic metals and some other magnets set the film's thinning and inner displacements and each slab's far face, which DFT holds as they are. r²SCAN+rVV10 in our DFT code (PAW, 480 eV, dipole correction) relaxed up to 6 Å on each side of the interface, and the same atoms of each slab alone, for up to three pairs of endings. The values are those of the pair with the highest work of separation less the cost of its two cuts, which is the potential's less what the bare slabs gain in DFT. Band edges are those of the unstrained bulk crystals in HSE06, plus any spin–orbit shift from r²SCAN in VASP, lined up by the atoms' potentials in each slab's middle, and followed to the interface along any field there.", "check_against_measurements": {"summary": "The barriers were compared with published measurements on 249 pairs, whatever face was measured and with a pair's two barriers related by its measured gap, and were 0.45 eV off for electrons and 0.53 for holes (root mean square), with the largest misses on wide gaps. Their differences between two substrates under one metal beat predicting none, though for electrons only narrowly without the gaps of over 5 eV, but those between two metals on one substrate didn't: they were 0.44 eV off against 0.38, though 70% of those measured at 0.2 eV or more had the right sign. The works were compared with those of 62 pairs, mostly from liquid drops on ceramics or glass and then raised by 28% (the median by which the solid metals' calculated surface energies exceed their liquids' measured surface tensions), and were 0.76 J/m² too high on average, most of all on nitrides, SiC and diamond, and their differences were worse than predicting none (1.04 against 0.54 J/m²). The dipole is unchecked. Where two metals' barriers were calculated to differ by 0.65 eV or more, the measured difference was typically a third of that, so a ranking of metals is the calculation's, and may not hold in real contacts. The 25 electron barriers that were calculated at 0.6 eV or less, with 1.5 eV or more for holes, were 0.5 eV too low on average. About a fifth of the library was added after this comparison: most of its magnets, ordered alloys and semimetals, every crystal of over 24 atoms, and those with Pr, Nd or a noble gas. Eleven electron barriers with those metals, seven of them Cr's, were then 0.77 eV off, or 0.43 without Cr on BN, which was 2.2 eV too low. Three more were stopped unfinished.", "properties": {"electron barrier": {"bar": "missed, with an error in a change of substrate of 0.63 eV, against a bar of 0.40 and 1.31 for predicting no change", "least_change_taken_as_resolved": "0.65 eV"}, "hole barrier": {"bar": "missed, with an error in a change of substrate of 0.80 eV, against a bar of 0.40 and 1.71 for predicting no change", "least_change_taken_as_resolved": "0.8 eV"}}, "failed": {"a barrier's change between two metals on one substrate": "an error of 0.44 eV, against a bar of 0.40 and 0.38 for predicting no change", "work of separation": "an error in a change of 1.04 J/m², against a bar of 0.45 and 0.54 for predicting no change"}}, "known_limit": "Against measurements of liquid metals on crystals with a gap, this method's works of separation did worse than predicting no change. They are those of ideal, clean faces, and can be many times the measured ones, above all on diamond, SiC and nitrides.", "warnings": ["Nothing tests how far the two crystals would react in time, or whether this interface could be grown. Other faces, endings or oxygen contents can give very different values."], "caution": "Some of these results are doubtful; see the notes after them.", "substrate": {"formula": "GeSe", "space_group": "Pnma", "lattice_lengths_A": [10.904, 3.785, 4.571], "face": "(100)", "cells_in_the_ending": 1, "outer_planes_before_relaxing": "GeSe, GeSe at 2.6 Å", "on_the_relaxed_bare_face": "each element's outermost atom lies at a depth of 0.0 Å for Ge and 0.2 Å for Se", "hse06_gap_eV": 1.33, "r2scan_rvv10_gap_without_spin_orbit_coupling_eV": 1.04, "spin_orbit_coupling_included": true, "bare_ionisation_energy_eV": 4.96, "bare_electron_affinity_eV": 3.63}, "film": {"formula": "Mo", "space_group": "Im-3m", "lattice_lengths_A": [3.149, 3.149, 3.149], "face": "(111)", "cells_in_the_ending": 1, "outer_planes_before_relaxing": "Mo, Mo at 0.9 Å, Mo at 1.8 Å, Mo at 2.7 Å", "note": "The lattice lengths are the unstrained crystal's, and the bare levels the strained film's.", "bare_work_function_eV": 4.01}, "fit": "2 cells of Mo(111) on 2 of GeSe(100), with [10-1] along [001], in 34.6 Å² and 66 atoms; the film is strained by +2.6% and −1.8% in the plane and −0.2% along its normal", "values": {"electron_barrier_eV": 0.48, "hole_barrier_eV": 0.86, "work_of_separation_J_per_m2": 2.83, "shortest_distance_across_A": 2.43, "interface_dipole_eV": -0.1}, "standard_errors": {}, "definitions": {"electron_barrier_eV": "The substrate's conduction edge less the Fermi level.", "hole_barrier_eV": "The Fermi level less the substrate's valence edge.", "work_of_separation_J_per_m2": "The energy to part the interface into two relaxed slabs, with the film still strained.", "shortest_distance_across_A": "The shortest distance between an atom of the substrate and one of the film.", "interface_dipole_eV": "How far joining raises the film's levels against the substrate's, from where a common vacuum level puts them."}, "search": ["the learned potential PET-MAD, with D3's dispersion, relaxed 32 placings, and has a work of separation of 2.93 J/m² for this one", "GeSe ends, before relaxing and in one cell of its face, in GeSe, GeSe at 2.6 Å"], "other_endings": [], "bonding": "shortest distance across 2.43 Å (Mo–Ge, the film's atom first); contacts within 1.17 times their covalent radii and 0.7 Å of both atoms' shortest: Mo–Ge 34.7 per nm² at 2.43–2.95 Å, Mo–Se 17.3 per nm² at 2.72–2.96 Å", "structure": {"cell_A": [[0.0, 4.571, 0.0], [-7.571, 0.0, 0.0], [0.0, 0.0, 50.4]], "symbols": "Ge Se Se Ge Ge Se Se Ge Ge Se Se Ge Ge Se Se Ge Ge Se Se Ge Ge Se Se Ge Ge Se Se Ge Ge Se Se Ge Ge Se Se Ge Ge Se Se Ge Mo Mo Mo Mo Mo Mo Mo Mo Mo Mo Mo Mo Mo Mo Mo Mo Mo Mo Mo Mo Mo Mo Mo Mo Mo Mo", "substrate_atoms": 40, "positions_from_the_learned_potential_A": [[-0.95, 2.82, 6.79], [-2.84, 4.54, 7.0], [-0.95, 2.26, 9.26], [-2.84, 0.55, 9.48], [-0.95, 4.04, 12.3], [-2.84, 2.34, 12.57], [-0.95, 0.05, 14.8], [-2.84, 1.75, 15.07], [-0.95, 2.82, 17.76], [-2.84, 4.52, 18.02], [-0.95, 2.23, 20.25], [-2.84, 0.53, 20.52], [-0.95, 4.04, 23.21], [-2.84, 2.34, 23.48], [-0.95, 0.05, 25.7], [-2.84, 1.75, 25.97], [-0.95, 3.3, 28.2], [-2.83, 0.2, 28.95], [-0.95, 2.58, 31.35], [-2.01, 0.8, 32.4], [-4.74, 2.82, 6.79], [-6.63, 4.54, 7.0], [-4.73, 2.26, 9.26], [-6.63, 0.55, 9.48], [-4.73, 4.04, 12.3], [-6.62, 2.34, 12.57], [-4.73, 0.05, 14.8], [-6.62, 1.75, 15.07], [-4.73, 2.82, 17.76], [-6.62, 4.52, 18.02], [-4.73, 2.23, 20.25], [-6.62, 0.53, 20.52], [-4.73, 4.04, 23.21], [-6.62, 2.34, 23.48], [-4.73, 0.05, 25.7], [-6.62, 1.75, 25.97], [-4.73, 3.32, 28.21], [-6.63, 0.15, 28.97], [-4.74, 2.06, 31.3], [-5.77, 3.82, 32.42], [-3.09, 3.45, 43.61], [-1.83, 1.17, 42.89], [-0.55, 3.46, 42.18], [-3.07, 3.45, 41.18], [-1.82, 1.17, 40.3], [-0.55, 3.46, 39.4], [-3.07, 3.46, 38.45], [-1.81, 1.16, 37.54], [-0.55, 3.46, 36.64], [-3.07, 3.42, 35.7], [-1.79, 1.15, 34.94], [-0.53, 3.55, 33.9], [-3.07, 3.25, 33.07], [-6.88, 1.17, 43.61], [-5.61, 3.46, 42.89], [-4.33, 1.17, 42.18], [-6.86, 1.17, 41.18], [-5.6, 3.46, 40.3], [-4.33, 1.17, 39.4], [-6.86, 1.17, 38.45], [-5.6, 3.46, 37.54], [-4.34, 1.17, 36.64], [-6.86, 1.21, 35.71], [-5.57, 3.47, 34.95], [-4.32, 1.08, 33.91], [-6.85, 1.36, 33.07]], "relaxed_positions_A": [[-0.95, 2.82, 6.79], [-2.84, 4.54, 7.0], [-0.95, 2.26, 9.26], [-2.84, 0.55, 9.48], [-0.95, 4.04, 12.3], [-2.84, 2.34, 12.57], [-0.95, 0.05, 14.8], [-2.84, 1.75, 15.07], [-0.95, 2.82, 17.76], [-2.84, 4.52, 18.02], [-0.95, 2.23, 20.25], [-2.84, 0.53, 20.52], [-0.95, 4.04, 23.21], [-2.84, 2.34, 23.48], [-0.95, 0.05, 25.7], [-2.84, 1.75, 25.97], [-0.97, 3.3, 28.19], [-2.85, 0.17, 28.94], [-0.9, 2.57, 31.35], [-1.99, 0.78, 32.36], [-4.74, 2.82, 6.79], [-6.63, 4.54, 7.0], [-4.73, 2.26, 9.26], [-6.63, 0.55, 9.48], [-4.73, 4.04, 12.3], [-6.62, 2.34, 12.57], [-4.73, 0.05, 14.8], [-6.62, 1.75, 15.07], [-4.73, 2.82, 17.76], [-6.62, 4.52, 18.02], [-4.73, 2.23, 20.25], [-6.62, 0.53, 20.52], [-4.73, 4.04, 23.21], [-6.62, 2.34, 23.48], [-4.73, 0.05, 25.7], [-6.62, 1.75, 25.97], [-4.77, 3.27, 28.33], [-6.66, 0.2, 28.91], [-4.7, 2.14, 31.24], [-5.7, 3.88, 32.39], [-3.02, 3.46, 43.64], [-1.75, 1.18, 42.92], [-0.47, 3.47, 42.21], [-3.0, 3.47, 41.21], [-1.74, 1.18, 40.32], [-0.47, 3.47, 39.42], [-3.0, 3.47, 38.47], [-1.74, 1.18, 37.58], [-0.47, 3.47, 36.67], [-2.99, 3.45, 35.77], [-1.71, 1.17, 34.95], [-0.46, 3.56, 33.94], [-3.0, 3.28, 33.1], [-6.81, 1.18, 43.64], [-5.54, 3.47, 42.92], [-4.26, 1.18, 42.21], [-6.78, 1.18, 41.21], [-5.53, 3.47, 40.32], [-4.26, 1.18, 39.42], [-6.79, 1.18, 38.47], [-5.52, 3.47, 37.58], [-4.25, 1.18, 36.67], [-6.79, 1.21, 35.77], [-5.5, 3.47, 34.96], [-4.25, 1.1, 33.97], [-6.77, 1.37, 33.11]], "largest_force_eV_per_A": 0.042}, "notes_on_the_results": {"warnings": ["The joined cell has rearranged, moving an atom of Ge in GeSe by 1.8 Å, and another search could end elsewhere.", "The calculated cell of GeSe differs in shape from its measured one by over 5%, so the fit and the strains may not be the real crystal's."]}, "run_times": ["structure search with the learned potential PET-MAD and D3 (66 atoms): 122 s on 16 vCPUs (AMD EPYC).", "r²SCAN+rVV10 potentials and edges of a bulk crystal in our DFT code (8 atoms): 7 s on 16 vCPUs (AMD EPYC).", "HSE06 band edges of a bulk crystal in our DFT code (8 atoms): 10 s on 16 vCPUs (AMD EPYC).", "r²SCAN+rVV10 relaxation of a slab in our DFT code, 3 runs (26 to 66 atoms): 30 to 493 s each on 16 vCPUs (AMD EPYC, Intel Xeon).", "r²SCAN+rVV10 single point of a slab in our DFT code, 3 runs (26 to 66 atoms): 24 to 186 s each on 16 vCPUs (AMD EPYC)."]}